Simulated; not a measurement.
{"formula": "Sr2ZnTeO6", "space_group": "C2/m", "property": "lattice thermal conductivity", "of": {"temperature_K": 300}, "method": {"name": "harmonic phonons by finite displacements in r²SCAN", "program": "Our DFT code for the forces and phonopy 4.13 for the interpolation, with our own scripts for the force constants and sums", "known_error": "In our tests of r²SCAN, 11 of 136 crystals with a measured structure had an imaginary mode, and in 7 crystals whose lowest mode was at 20i to 73i cm⁻¹, VASP's lay within 9 cm⁻¹ of it."}, "notes": ["Wavevectors q are in the reciprocal axes of the conventional cell.", "The values leave out spin–orbit coupling.", "The remaining notes are on the crystal's structure and ground state.", "The gap of an oxide of Zn, Cd, In or tetravalent Sn in r²SCAN is often half the real one."], "caution": "Some of these results are doubtful; see the notes after them.", "structure": {"cell": {"a": 9.711, "b": 5.612, "c": 5.671, "beta": 125.55}, "sites": [["Sr", "4i", 0.2501, 0, 0.7473], ["Zn", "2a", 0, 0, 0], ["Te", "2d", 0, 0.5, 0.5], ["O", "4i", 0.2598, 0, 0.2032], ["O", "8j", 0.03, 0.2588, 0.292]], "relaxed_in": "r²SCAN", "starting_structure": "a calculated one from the Open Quantum Materials Database"}, "values": {"conductivity_W_per_m_K": null}, "ground_state": {"method": "r²SCAN", "program": "our DFT code", "energy_above_hull_meV_per_atom": 6, "magnetic_order": "none"}, "notes_on_the_results": {"notes": ["No conductivity was calculated, since the Boltzmann equation needs every phonon to be real.", "There are imaginary modes at 1 of the 6 wavevectors that were calculated. The lowest calculated mode is 45i cm⁻¹ at the zone-boundary point q = (1, 0, 0). It has 61% of its kinetic energy on O and 39% on Sr. O moves furthest. So the crystal would distort at 0 K, unless zero-point motion prevents it. Heat can make such a structure stable, which harmonic phonons can't show."]}, "run_times": {"this_property": ["Our DFT code, r²SCAN single point, 23 runs (10 atoms, 6×6×6 k-mesh): 20 to 34 s each on 4 vCPUs (AMD EPYC), summing to 9.8 min.", "Our DFT code, r²SCAN single point, 62 runs (20 atoms, 108 k-points): 12 to 32 s each on 16 vCPUs, summing to 17 min.", "Our DFT code, r²SCAN DFPT permittivity and Born charges with their ground state (10 atoms, 5×5×5 k-mesh, further k-points of its own for the field's response): 22 s on 16 vCPUs (AMD EPYC).", "phonopy, phonon spectrum and thermal properties from given force constants (10 atoms): 5 s on 4 vCPUs (AMD EPYC).", "phonopy, phonon density of states from given force constants (10 atoms): 3 s on 4 vCPUs (AMD EPYC).", "Together these used 5.2 vCPU-hours."]}}